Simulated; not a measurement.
{"formula": "Nd2Sn2O7", "space_group": "Fd-3m", "property": "electronic permittivity and Born charges", "method": {"name": "HSE06 perturbation theory, with the ions held, on the structure from r²SCAN", "program": "our DFT code", "known_error": "In our tests of HSE06 on 19 crystals without moments, the electronic permittivity was typically 2% from the measured one, and at worst 35% too low, but no tested crystal had 4f in the core."}, "notes": ["The indices and the reflectance, at normal incidence, hold well below the gap and above the vibrations, and the polarisability is by Clausius and Mossotti's relation.", "Tensors have x along a and y in the plane of a and b, and a Born tensor is that of the atom at its site's listed position, with a row for each direction of the field. An element's sites are numbered in the structure's order.", "The structure's stability wasn't tested in HSE06.", "The values leave out spin–orbit coupling.", "The remaining notes are on the crystal's structure and ground state.", "Nd is calculated as trivalent, with its 4f electrons held in the core, so their moment and levels are left out. Its PAW file is pslibrary's, regenerated with an added f projector that was set by agreement with VASP.", "The gap in r²SCAN is usually too narrow, but the 4f levels that are left out, above all Pr's and Tb's, can really lie inside a wide gap, and make the real one narrower still.", "The ground state's values with spin–orbit coupling are our DFT code's without it, plus the changes that VASP finds in r²SCAN, since our DFT code can't add it with our PAW files that hold 4f electrons in the core."], "values": {"electronic_permittivity": 3.96, "refractive_index": 1.99, "principal_refractive_indices": [1.99, 1.99, 1.99], "birefringence": 0.0, "reflectance_below_the_gap": 0.11, "electronic_polarisability_Å3_per_formula_unit": 17.7, "electronic_permittivity_tensor": [[3.96, 0, 0], [0, 3.96, 0], [0, 0, 3.96]], "born_charges_e": [{"site": "Nd", "mean": 4.04, "tensor": [[4.04, 0.14, 0.14], [0.14, 4.04, 0.14], [0.14, 0.14, 4.04]]}, {"site": "Sn", "mean": 4.23, "tensor": [[4.23, -0.21, -0.21], [-0.21, 4.23, -0.21], [-0.21, -0.21, 4.23]]}, {"site": "O1", "mean": -2.75}, {"site": "O2", "mean": -2.3, "tensor": [[-2.2, 0, 0], [0, -2.35, -0.34], [0, -0.34, -2.35]]}]}, "structure": {"origin_choice": 2, "cell": {"a": 10.616}, "sites": [["Nd", "16c", 0, 0, 0], ["Sn", "16d", 0.5, 0.5, 0.5], ["O", "8a", 0.125, 0.125, 0.125], ["O", "48f", 0.4175, 0.125, 0.125]], "relaxed_in": "r²SCAN", "starting_structure": "a calculated one from the Materials Project"}, "ground_state": {"method": "r²SCAN", "program": "our DFT code", "energy_above_hull_meV_per_atom": 0, "magnetic_order_without_4f_moments": "none"}, "run_times": {"this_property": ["Our DFT code, HSE06 single point (22 atoms, 2×2×2 k-mesh): 23 s on 16 vCPUs (AMD EPYC).", "Our DFT code, HSE06 DFPT permittivity and Born charges with their ground state (22 atoms, 2×2×2 k-mesh, 4×4×4 k-mesh for the field's response in a reduced basis, 2×2×2 k-mesh for the exact exchange in that response): 14 min on 16 vCPUs (AMD EPYC).", "Together these used 3.8 vCPU-hours."]}}